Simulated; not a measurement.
{"formula": "La2SiO4Se", "space_group": "Pbcm", "property": "point defect", "of": {"defect": "N on O's site", "site": ["O", "8e", 0.4529, 0.2313, 0.6154]}, "method": {"name": "HSE06 supercell at one k-point, with the atoms held where r²SCAN left them after a search in PBEsol, and corrected for its size", "program": "VASP 6.6.1, with our DFT code for the band gap and the permittivities, and pydefect 0.10.1 for the correction", "known_error": "Only two deep acceptors' levels were checked, which were 0.06 and 0.13 eV deeper than measured; it binds localised holes less deeply than our study in r²SCAN, by up to 2 eV in the widest gaps."}, "notes": ["Only the nearest neighbours are listed, so longer bonds may be left out.", "The remaining notes are on the crystal's structure and ground state.", "The gap in r²SCAN is typically 20 to 30% too narrow, by our tests."], "caution": "Some of these results are doubtful; see the notes after them.", "structure": {"cell": {"a": 6.303, "b": 7.346, "c": 11.221}, "sites": [["La", "4c", 0.1067, 0.25, 0], ["La", "4d", 0.3754, 0.5381, 0.25], ["Si", "4c", 0.6114, 0.25, 0], ["O", "8e", 0.2341, 0.5789, 0.0325], ["O", "8e", 0.4529, 0.2313, 0.6154], ["Se", "4d", 0.0803, 0.8989, 0.25]], "relaxed_in": "r²SCAN", "starting_structure": "a calculated one from the Materials Project"}, "values": {"host_band_gap_eV": 3.75, "stable_charges": [1, -1], "transition_levels": [{"charges": "+1/-1", "above_valence_band_eV": 0.62, "below_conduction_band_eV": 3.13}]}, "ground_state": {"method": "r²SCAN", "program": "our DFT code", "energy_above_hull_meV_per_atom": 0, "magnetic_order": "none"}, "notes_on_the_results": {"notes": ["Charges from +1 to −1 were calculated, in a supercell of 64 atoms whose images lie 9.7 Å apart. There, at one mean-value k-point, away from Γ, VASP relaxed ten defect structures with PBEsol, and then, with r²SCAN, the best at each charge that the defect held. A relaxation stops, often at its first step in the second functional, once it is predicted to gain under 4 meV more in the first or 8 meV in the second, and that gain is counted. One that runs out of steps may have up to 50 meV left. The size correction (after Kumagai and Oba) uses a static permittivity of 16 to 32 by axis. Of two sites it is on the one that is lowest at a charge of −1, by 0.08 eV in PBEsol. Its other charges were started only there, and on another site its levels may differ.", "VASP then ran HSE06 on four of the defect's structures and on the perfect cell, with the atoms held. Those are the states that were stable in r²SCAN or might become so, and the hybrid hasn't tested any other charge. The valence-band top is the perfect cell's highest level, moved by r²SCAN's step from its k-point to the true top, and the gap of 3.8 eV is HSE06's by our DFT code.", "As the Fermi level rises through the gap, the defect's charge goes from +1 to −1. (+1/−1) lies 0.62 eV above the valence-band top and 3.13 eV below the conduction-band bottom. It takes more than one electron at once (negative U), and there the charge 0 lies 0.24 eV higher.", "Counting from the valence-band top, the study from r²SCAN's energies, in the same gap, has (+1/0) unsettled at 0.36 eV; (0/−1) at 0.63 eV. That study's energy at a charge of 0 isn't plain r²SCAN's, whose self-interaction tends to spread a carrier. The trapped hole's energy is taken from its orbital, as calculated in the same structure without that carrier.", "At a charge of −1, it has 1 Si at 1.68 Å and 3 La at 2.42 Å, where O had 1 Si at 1.64 Å and 3 La at 2.51 to 2.54 Å. At a charge of +1, it has 1 Si at 1.69 Å and 3 La at 2.38 to 2.50 Å, where O had 1 Si at 1.64 Å and 3 La at 2.51 to 2.54 Å, and one Se atom has moved 0.9 Å off its site, and two Se have formed a bond of 2.39 Å.", "With self-interaction taken out, the study in r²SCAN traps a hole 0.63 eV from the valence-band top, at a charge of 0. Methods can differ by half an eV or more on such a carrier, even on one structure.", "Much of the conduction-band bottom lies on La, whose 4f levels r²SCAN misplaces, so the defect's levels are less sure than usual.", "HSE06 often makes so wide a gap too narrow, by a few tenths of an eV or, in the widest, by over 2 eV, so levels may lie further from one edge or both than is given, and one just inside the true gap may be missed."]}, "run_times": {"this_property": ["Our DFT code, r²SCAN single point (32 atoms, 16 k-points): 63 s on 4 vCPUs (AMD EPYC 7R43).", "Our DFT code, HSE06 single point (32 atoms, 16 k-points): 3.7 min on 16 vCPUs (Intel Xeon).", "Our DFT code, r²SCAN single point with band energies (32 atoms, 54 k-points, bands at 4 k-points): 17 s on 16 vCPUs (Intel Xeon).", "Our DFT code, r²SCAN DFPT Γ-point phonons, permittivity and Born charges with their ground state (32 atoms, 36 k-points, further k-points of its own for the field's response): 3.6 min on 16 vCPUs (AMD EPYC).", "pydefect, finite-size charge corrections, 20 runs: 2 to 4 s each on 4 vCPUs, summing to 58 s.", "Its runs, timed or not, include those on the perfect crystal, and the semilocal search for the defect's structures."]}}